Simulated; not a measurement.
{"formula": "Na2MnF4", "space_group": "Pbam", "property": "magnetocrystalline anisotropy and orbital moments", "method": {"name": "r²SCAN with spin–orbit coupling, in the projected form, by second variation, without the spins' canting", "program": "dft", "known_error": "On insulators with first-row d³ or high-spin d⁵ ions in our tests, it missed the measured anisotropy by up to 0.35 meV per magnetic atom. On eight of those in the DFT code, second variation missed by up to 0.13 meV, which was half of that crystal's measured value, and gave the wrong sign for one with a tiny anisotropy. r²SCAN has no unique form for spins that can tilt. On 60 random magnets with small cells, in the DFT code but with older PAW data and coarser k-meshes, the spin–orbit part in its multicollinear form, which we trust less, differed from the projected form's by a median of 21%, and had the other sign for 6."}, "notes": ["These values belong to the calculated collinear order, which may well not be the real one, and another order would have others.", "The anisotropy is for 0 K, and includes the dipolar energy. We haven't tested the orbital moments against measurements.", "An element's sites are numbered as they come in the structure.", "The remaining notes are on the crystal's structure and ground state.", "In our tests on five chlorides and bromides, the gap in r²SCAN with a U was up to 1.5 eV too narrow. We have tested no fluoride, whose gap may be several eV too narrow.", "r²SCAN+U can choose the wrong magnetic order, or give one to a crystal that really has none."], "caution": "Some of these results are doubtful; see the notes after them.", "structure": {"cell": {"a": 5.616, "b": 9.65, "c": 3.26}, "sites": [["Na", "4g", 0.0675, 0.3185, 0], ["Mn", "2b", 0, 0, 0.5], ["F", "4g", 0.2381, 0.0433, 0], ["F", "4h", 0.142, 0.801, 0.5]], "relaxed_in": "r²SCAN+U (U = 1.7 eV on Mn)", "starting_structure": "a calculated one, made by putting other elements into a structure from the Materials Project or the Crystallography Open Database and relaxing it with the learned potential PET-OMat"}, "values": {"anisotropy_constant_MJ_per_m3": 0.18, "anisotropy_energy_meV_per_magnetic_atom": 0.099, "easy_axis": "c", "hard_axis": "b", "direction_is_clear_of_the_known_error": false, "orbital_moments_μB": {"spins along c": {"Mn": 0.002}, "spins along a": {"Mn": 0.002}}}, "ground_state": {"method": "r²SCAN+U", "program": "dft", "energy_above_hull_meV_per_atom": 0, "magnetic_order": "antiferromagnetic", "kind_of_order_is_decided_in_this_method": false}, "notes_on_the_results": {"notes": ["In the calculated order, spins are parallel out to 3.26 Å, and opposed in all of the Mn–Mn pairs at 5.58 Å and in none at 5.62 Å. The real crystal's pattern can be another.", "Spin–orbit coupling is added to the collinear state by second variation. In r²SCAN the spin moments within atomic spheres are Mn ±4.21, F1 ±0.07, F2 ±0.04 μB. This calculation leaves out the U, so its moments and gap differ from the ground state's. Without spin–orbit coupling, and on a rough k-mesh, the gap is about 3.0 eV.", "The easiest direction comes out as c. Spins along a cost 0.099 meV per magnetic atom more, and along b, the hardest, 0.179. The barrier between the first two is K = 0.179 MJ/m³. In our tests on insulators semilocal functionals have missed by as much as this K, so which direction is easiest is in some doubt.", "In meV per magnetic atom, the energy along a less that along c is made of +0.002 from spin–orbit coupling in second variation and +0.096 from the dipolar fields between the atoms (without a sample's shape). Half the change in each element's spin–orbit energy is Na +0.000, Mn +0.005, F −0.003. That splits what two elements cause together equally between them, and would add up to the first part if second order were exact.", "Orbital moments are means over a site's atoms, projected on orthogonalised (Löwdin) atomic orbitals, in second variation, and positive where parallel to the atom's spin.", "The dipolar part is summed over the spin density of the run without spin–orbit coupling. It leaves out each atom's field on itself, taking an atom to be all the points that lie nearest to it. With touching spheres as the atoms, it would be +0.091 meV per magnetic atom, in place of +0.096.", "In its projected form, r²SCAN sees the spin density only along the direction that is being tested, so a tilt of the spins away from that direction has no exchange field. Symmetry lets the spins cant when they lie along some of these directions. The projected form leaves out the energy of that canting, which can exceed the whole anisotropy, and reverse its sign. Second variation in the multicollinear form, which includes canting but can also give an ion a false anisotropy, above all one of spin ½, would make the whole energy along a less that along c +0.103 meV per magnetic atom, in place of +0.099.", "The finest k-mesh has 384 points, with a smearing of 0.05 eV. The directions are compared by their free energies at that smearing. The PAW data and the cutoff, of 627 eV, are the defaults of the DFT code.", "The remaining notes are on the crystal's structure and ground state.", "The magnetic order is undecided, since the lowest states are too close to rank with confidence.", "The gap depends on the order: in r²SCAN+U and on the same k-points, another state, with a net moment of 5.0 μB per formula unit, has a gap that is 0.27 eV narrower."]}, "run_times": {"this_property": ["r²SCAN single point (14 atoms, 48 k-points, spin-polarised): 56 s on 4 vCPUs (Intel Xeon).", "NumPy and SciPy, dipolar sum over the spin density: 21 s on 4 vCPUs (Intel Xeon).", "r²SCAN single point with force-theorem magnetic anisotropy, continued from the converged state, 3 runs (14 atoms, 48 k-points, spin-polarised): from 72 s to 3.9 min (384-point k-mesh for the non-self-consistent bands) on 4 vCPUs (Intel Xeon), summing to 8.9 min.", "Together these used 41 vCPU-minutes."]}}